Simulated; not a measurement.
{"formula": "RbTlHgBr4", "space_group": "P2_1/m", "property": "Bader charges", "method": {"name": "r²SCAN+rVV10, with Bader's analysis of the density", "program": "our DFT code", "known_error": "In our tests on over 100 crystals, our DFT code's and VASP's mean charges of an element differed by 0.01 e in the median, and by about 0.3 e at most, in perchlorates, where our DFT code's match a calculation with all the electrons."}, "notes": ["A Bader charge is not an oxidation state: in a salt it's usually smaller, and in an alloy it also counts how the atoms share the space.", "Our own script averages the atoms' charges, and gives any maximum of the density on a bond between two like atoms of a non-metal or metalloid to those atoms.", "The values leave out spin–orbit coupling.", "The remaining notes are on the crystal's structure and ground state.", "Without spin–orbit coupling, the gap in r²SCAN+rVV10 of a halide of Tl or Pb is typically about 10% too narrow."], "structure": {"cell": {"a": 7.592, "b": 7.435, "c": 9.1, "beta": 108.61}, "sites": [["Rb", "2e", 0.221, 0.25, 0.055], ["Tl", "2e", 0.2506, 0.25, 0.5664], ["Hg", "2e", 0.7645, 0.25, 0.2104], ["Br", "2e", 0.5728, 0.25, 0.3993], ["Br", "2e", 0.5931, 0.25, 0.9098], ["Br", "4f", -0.0186, 0.0117, 0.7256]], "relaxed_in": "r²SCAN+rVV10", "starting_structure": "a calculated one from the Alexandria database"}, "values": {"mean_charges_e": {"Rb": 0.85, "Tl": 0.72, "Hg": 0.64, "Br": -0.55}, "mean_basin_volumes_Å3": {"Rb": 28.6, "Tl": 31.9, "Hg": 25.2, "Br": 39.4}}, "ground_state": {"method": "r²SCAN+rVV10", "program": "our DFT code", "energy_above_hull_meV_per_atom": 33, "magnetic_order": "none"}, "run_times": {"this_property": ["Our DFT code, r²SCAN+rVV10 single point with Bader charges (14 atoms, 90 k-points): 9 s on 16 vCPUs (AMD EPYC)."]}}